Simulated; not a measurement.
{"formula": "Cu2HgGeSeS3", "space_group": "Cm", "property": "point defect", "of": {"defect": "interstitial H"}, "method": {"name": "r²SCAN supercell at one k-point, searched from several starting structures in PBEsol, corrected for its size, and set against HSE06's band edges", "program": "VASP 6.6.1, with our DFT code for the band edges and the permittivity, and pydefect 0.10.1 for the correction", "known_error": "Hydrogen's levels were 0.07 eV from measured ones on average in eight semiconductors; formation energies were 0.5 eV off for Schottky and Frenkel pairs, nearly all in halides, and a like calculation of neutral oxygen vacancies was 0.8 eV off."}, "notes": ["Charges from +1 to −1 were calculated, in a supercell of 48 atoms whose images lie 10.3 Å apart. There, at one mean-value k-point, away from Γ, VASP relaxed 14 defect structures with PBEsol, and then, with r²SCAN, the best at each charge that the defect held. A relaxation stops, often at its first step in the second functional, once it is predicted to gain under 4 meV more in the first or 8 meV in the second, and that gain is counted. One that runs out of steps may have up to 50 meV left. The size correction (after Kumagai and Oba) uses a static permittivity of 12.9 to 16.3 by axis, from our DFT code's perturbation theory with r²SCAN. That functional gives this crystal a direct gap of only 0.24 eV, so the permittivity is a rough one, from a coarse k-mesh that avoids the points of high symmetry.", "H₂ is taken as no richer than at 1000 K and 1 bar, and all else is at 0 K. Steam and hydrogen's other gaseous compounds are counted only as solids at 0 K, so in a crystal that hydrogen reduces easily the true formation energy is higher.", "The remaining notes are on the crystal's structure and ground state.", "r²SCAN puts Cu's and Ag's filled d levels too high, so such a compound's gap is typically 0.6 to 1.1 eV too narrow, and can close."], "caution": "Some of these results are doubtful; see the notes after them.", "structure": {"cell": {"a": 7.894, "b": 7.877, "c": 6.596, "beta": 126.21}, "sites": [["Cu", "4b", 0, 0.2351, 0], ["Hg", "2a", 0.4911, 0, 0.4839], ["Ge", "2a", 0.9815, 0, 0.4806], ["Se", "2a", 0.3548, 0, 0.7649], ["S", "2a", 0.8938, 0, 0.7505], ["S", "4b", 0.3546, 0.2751, 0.2156]], "relaxed_in": "r²SCAN", "starting_structure": "a calculated one from the Open Quantum Materials Database"}, "values": {"host_band_gap_eV": 0.94, "stable_charges": [1, 0], "transition_levels": [{"charges": "+1/0", "above_valence_band_eV": 0.94, "below_conduction_band_eV": 0.01, "kind": "shallow donor"}], "formation_energy_with_fermi_level_at_valence_band_top_eV": {"+1": 0.84, "0": 1.77, "-1": 3.24}, "formation_energy_with_fermi_level_in_mid_gap_eV": 1.31, "growth_for_these_energies": {"favours_the_defect": "most", "chemical_potentials_from_elements_at_0_K_eV": {"H": -0.71}, "in_equilibrium_with": ["H₂ gas at 1000 K and 1 bar"]}}, "ground_state": {"method": "r²SCAN", "program": "our DFT code", "energy_above_hull_meV_per_atom": 24, "magnetic_order": "none"}, "notes_on_the_results": {"notes": ["Aligned by the mean electrostatic potential, HSE06's valence-band top lies 0.58 eV below r²SCAN's, and its conduction-band bottom 0.12 eV above r²SCAN's, whose gap is 0.24 eV with the supercell's settings. These values leave out spin–orbit coupling, which hardly changes the ground state's gap. Unless it is said below, a deep level stays put while those edges move, so its depth changes by that edge's shift.", "The level (+1/0) is shallow: no deeper state of its electron was found by a search that began in PBEsol, and a hydrogen-like model with a calculated band mass of 0.11 free-electron masses binds it by under 0.01 eV. No negative state was found to be stable in the gap (though the crossing (+1/−1) lies only 0.26 eV inside the conduction band).", "At a charge of +1, it has 1 S at 1.39 Å, and one Cu atom has moved 0.7 Å away from it.", "At a charge of −1 it or the atoms near it can rearrange, but the best such structure that was found misses being stable by 0.52 eV where it comes nearest: it has 1 Hg at 1.71 Å and 1 Cu at 1.83 Å.", "Only its likeliest places were calculated, so a lower one may have been missed. With so narrow a gap in r²SCAN the bands are far from parabolic, so the band mass is rough, and so is a shallow level's depth. Only the nearest neighbours are listed, so longer bonds may be left out."]}, "run_times": {"this_property": ["Our DFT code, r²SCAN single point (8 atoms, 60 k-points): 10 s on 4 vCPUs (AMD EPYC).", "Our DFT code, HSE06 single point with band energies, 2 runs (8 atoms, 100 k-points): 84 s (bands at 3 k-points) and 1.8 min (bands at 5 k-points) on 16 vCPUs (AMD EPYC).", "Our DFT code, HSE06 single point (8 atoms, 100 k-points): 56 s on 16 vCPUs (AMD EPYC).", "Our DFT code, r²SCAN single point with band energies (8 atoms, 128 k-points, bands at 4 k-points): 15 s on 4 vCPUs (AMD EPYC).", "Our DFT code, r²SCAN DFPT permittivity and Born charges with their ground state (8 atoms, 60 k-points): 2.8 min on 16 vCPUs (AMD EPYC).", "Our DFT code, r²SCAN DFPT Γ-point phonons with their ground state (8 atoms, 60 k-points): 13 min on 16 vCPUs (AMD EPYC).", "pydefect, finite-size charge corrections, 14 runs: 2 to 3 s each on 4 vCPUs, summing to 29 s.", "Its runs, timed or not, include those on the perfect crystal, and any on an element, but not those behind its hull of competing phases."]}}